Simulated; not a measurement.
{"film": "amorphous In–Ga–Zn oxide (In:Ga:Zn = 1:2:1)", "defect": "one added H", "series": "Added H atoms in amorphous In–Ga–Zn oxide (In:Ga:Zn = 1:2:1), from site to site", "method": "Plane-wave PAW DFT in our DFT code, at the one k-point (¼, ¼, ¼) and at the film's own fixed lattice. r²SCAN found the structures, with the middle of a smooth cutoff at 330 eV in the searches and then at 540 eV. HSE06, DD-PBE0 and HISS are single points at those structures, at 510 eV. DD-PBE0 has 1/ε∞ = 0.287 of exact exchange, by the film's calculated ε∞, and HISS is a double range-separated hybrid. An even number of electrons was relaxed without spin, and then tested for a lower magnetic state in r²SCAN, but in the hybrids only at saddles with a narrow gap. \"HSE06, relaxed\" is no single point, but has each structure converged again in HSE06. At each charge DFT relaxed starting structures about the site, and for a full shell that stayed there a learned potential proposed more. The lowest form at the site was taken, which needn't be the lowest in the cell. Where hops were searched, it then settled, step by step, into any lower minimum that it reaches with its electrons kept, either over less than 0.2 eV or, if that minimum is no hop away, by a way no higher than its lowest hop. Values are for the settled form unless they say otherwise. H was searched throughout one sphere, of radius 3.5 Å about an O, so its forms lie at different places. At +1 it's a hydroxyl. At −1 it was searched as H⁻ on metal, and separately as a hydroxyl beside two electrons that metals trap within 4.2 Å of the H, and a level takes the lower of those in each method unless it says otherwise. That second search mostly began by drawing two metals together as the O between them made way. It had no learned potential, hops or settling, so how fast its form arises is unknown, and charge 0 wasn't started from it. A formation energy has the Fermi level at the conduction edge, counts O from ½O₂ and H from ½H₂ at rest, and has Kumagai and Oba's correction for a charge's images. A level (q/q′) is the Fermi level at which those charges tie. Levels are counted from the same method's conduction edge in the perfect cell, with its atoms at rest, so a negative one is in the gap and a positive one in the band. That edge is at Γ, from a 2×2×2 mesh. Electrons that spread over more than a quarter of the atoms are the band's, and give no value. Atoms' shares and charges, lengths and harmonic wavenumbers are r²SCAN's. A free energy adds the ideal gas and three modes for each atom that comes or goes, and no other change in the film's vibrations or edges. To see whether the glass itself had relaxed, each full shell's form was undone, with any missing O put back in the best of up to 25 holes. A form one hop away wasn't, and may include such a gain. It's the end of one of the lowest few hops, and others may end lower. In, Ga and Zn count as bonded to O within 2.65, 2.35 and 2.5 Å, and to H within 2.45, 2.2 and 2.25. A bond to O is broken or made if it passes that by 0.15 Å on both sides. Coordinates are in Å from the O, the vacant site, the H or the middle of two H.", "film's_making": "The film is modelled by 8 cubic, periodic and stoichiometric cells of 171 atoms, with no surface and no hydrogen of their own. A learned potential cooled each from a melt, at 10 K/ps from 1,900 to 700 K, at no pressure. r²SCAN relaxed the cells to zero pressure, though a cube keeps a shear stress of about 1 GPa, and aged them: it put a vacancy (neutral, and +2) or a proton at each O, or a hydride beside each metal atom, relaxed, undid that and relaxed again, and kept any form that was over 0.04 eV lower with no O–O or metal–metal bond. A wider search can still find lower ones. A sputtered or ALD film isn't made so, and its structure may differ.", "known_errors": "At 34 sites r²SCAN's search was repeated with twice the effort and another seed. Of their 60 forms, 49 kept their energy within 0.05 eV. Seven came out lower, by up to 0.4 eV (about 30% of r²SCAN's gap), and four higher, by up to 0.75. Forms in five compositions were relaxed again in cells eight times as large, in r²SCAN at the lower cutoff and with no new search. Some bare vacancies then gave their electrons to the band, and fell by 0.4 to 1.5 eV (30% of r²SCAN's gap or more), so the small cell can hold forms that a film wouldn't. They were all three neutral ones whose filled level lay within 0.3 eV of the conduction edge, three of 13 from there to 0.7, and seven of nine at +1 within 0.6, but none of 13 deeper forms. With electrons kept at the defect, 39 levels moved by 0.05 eV (root mean square; 4% of that gap), and 81 formation energies by 0.06, but 20 others, in which more than five atoms move over 0.5 Å, by 0.18 (15%). At the same structures, 16 r²SCAN levels differed in VASP by 0.04 eV, and 40 formation energies by 0.07 (root mean squares; 3 and 5% of the gap). From each method's conduction edge, 29 levels lay on average 0.57 eV higher in r²SCAN than in the RPA with G₀W₀'s edge, and 0.40 higher in HSE06 (19 and 14% of G₀W₀'s gap). DD-PBE0's and HISS's differed from the RPA's by 2 and 5% of it (root mean squares), though their gaps are 17% wider. Those tests were made before the hydroxyl was searched at −1. With about twice the starts its energy stayed within 0.05 eV at 17 of 24 sites, fell at six, by up to 0.3 eV (about 25% of r²SCAN's gap), and rose at one, by 0.4. A site then also starts from the whole cell's other minima, which lowered about one in eight, by a median of 0.3 eV and up to 1.2. Others may be missed by as much. In cells eight times as large, 20 forms with two electrons trapped beside one H were relaxed again too. Five of the nine whose filled level lay over r²SCAN's conduction edge or within 0.3 eV of it gave them to the band, but none of 11 deeper ones. With their electrons kept, their levels moved by 0.05 eV (root mean square; 3% of r²SCAN's gap). With the hydroxyl, 13 r²SCAN levels differed in VASP by 0.02 eV (2% of the gap), and 11 lay on average 0.57 eV over the RPA's, HSE06's 0.36 over, DD-PBE0's 0.04 under and HISS's 0.06 over (19, 12, 1 and 2% of G₀W₀'s gap). The correction for images puts its whole charge at the H, which by a model of two point charges lowers its level by about 0.02 eV.", "lab_check": "We found no measured thermodynamic level or formation energy of this defect in an amorphous film, so those and their trends with composition are unchecked. r²SCAN and HSE06 make H a shallow donor in crystalline ZnO, In₂O₃ and β-Ga₂O₃, as H or muonium is observed to be, while DD-PBE0 and HISS put its (+1/−1) level 0.3 eV under β-Ga₂O₃'s conduction edge. In dense amorphous InGaZnO₄ each method makes the lowest H⁺ stabler than the lowest H⁻ up to the conduction edge, in all eight cells, and in HSE06 no neutral atom was stable at any of 58 sites, as measured carriers and muons imply. A hydroxyl beside two trapped electrons, which was searched after that check, is stabler than the cell's lowest H⁺ at the edge in one of them in DD-PBE0 and HISS, and in none in r²SCAN or HSE06. With no bar set, H⁻'s filled level there (at the 50 or so sites where it stood out from the valence band) was on average 27% shallower in HSE06 than a measured state that grows with H but may be OH's, and 3 to 6% deeper in HISS and DD-PBE0. Five of hydrogen's harmonic wavenumbers in crystalline ZnO and In₂O₃ were 5.3% from measured ones in r²SCAN (root mean square, with the stretches' anharmonicity taken out), which just misses our bar of 5%. HSE06's gap of amorphous InGaZnO₄ is 21% under measured ones, and DD-PBE0's and HISS's are 8 to 9% over.", "cell": {"atoms": "In18 Ga36 Zn18 O99", "side_Å": 12.88, "film's_density_g/cm³": 5.66}, "site": "cell 2, site 124, an O that was chosen at random, apart from its cell's others", "cell's_gap_eV": {"r²SCAN": 1.57, "HSE06": 2.7, "DD-PBE0": 3.76, "HISS": 3.63, "HSE06, relaxed": 2.75}, "calculated_static_permittivity_in_the_correction": 12.2, "charges": [{"charge": "+1", "starting_structures": "57, of which 9 went to another place or bonding", "hydrogen_is": "a hydroxyl", "hydrogen": [{"nearest_O_Å": 0.967, "next_O_Å": 2.31, "between_those_O_Å": 3.19, "nearest_O's_metals": "In at 2.12 Å (6 O), In at 2.31 Å (6 O)", "Bader_charge_e": 0.58}], "from_the_chosen_site_Å": 3.25, "film's_change": {"furthest_move": "O by 1.82 Å", "move_over_0.5_Å": "5 O", "bonds_broken": "1 In–O, 3 Ga–O and 2 Zn–O", "bonds_made": "4 In–O and 1 Ga–O"}, "atoms_within_3.5_Å_xyz": "H 0.00 0.00 0.00; O 0.11 0.09 -0.96; O -0.97 -0.96 1.86; O 0.94 1.21 2.05; In 2.13 0.39 -1.53; Ga -0.72 0.69 2.73; In -0.57 2.04 -2.00; O -2.18 1.94 -0.65; O 2.04 2.33 -0.43; Ga 0.29 -2.38 2.12; O 1.89 -1.48 2.16; Ga 1.32 2.84 1.16; O 1.71 -1.84 -2.30; Ga -2.71 -1.51 1.43; In -0.35 -1.62 -3.05; O -0.71 0.37 -3.40", "H's_wavenumbers_cm⁻¹": [3732, 757, 632], "formation_energy_eV": {"r²SCAN": -1.25, "HSE06": -1.09, "DD-PBE0": -0.69, "HISS": -0.91, "HSE06, relaxed": -1.03}, "of_which_the_images'_correction_in_r²SCAN_eV": 0.07, "to_add_for_a_free_energy_eV": {"for its H, against 0.05 bar of H₂": {"100 °C": 0.43}}}, {"charge": "0", "searched_without": "any start from the hydroxyl beside trapped electrons, which with one electron may be a form too, and the lowest", "starting_structures": "2, of which 1 trapped their charge elsewhere in the film and 1 gave electrons to the conduction band", "no_form": "r²SCAN found none here, and the hybrids weren't tried."}, {"charge": "−1", "searched_as": "H⁻ on metal", "starting_structures": "45, of which 16 went to another place or bonding and 2 gave electrons to the conduction band", "hydrogen_is": "H on metal", "hydrogen": [{"nearest_O_Å": 2.577, "its_metals": "In at 1.78 Å (4 O)", "Bader_charge_e": -0.4}], "from_the_chosen_site_Å": 3.54, "film's_change": {"furthest_move": "O by 1.42 Å", "move_over_0.5_Å": "6 O, 1 In and 1 Zn", "bonds_broken": "1 In–O and 2 Zn–O", "bonds_made": "2 In–O and 3 Ga–O"}, "atoms_within_3.5_Å_xyz": "H 0.00 0.00 0.00; In 1.62 0.60 -0.41; O 1.41 -1.50 -1.55; In -0.63 -1.10 -2.27; O -1.00 0.98 -2.34; O 1.12 2.62 0.06; O -1.21 -0.41 2.73; In -0.81 2.86 -1.21; O -0.81 -2.91 -1.16; O 3.20 0.26 0.84; In 0.97 -3.22 -0.11; O -2.32 2.45 0.22; O 0.76 1.82 2.75; Ga 0.10 -1.75 2.95; O -0.22 -3.00 1.67", "H's_wavenumbers_cm⁻¹": [1546, 730, 494], "highest_filled_Kohn–Sham_level_with_over_8%_on_H,_where_near_or_over_the_valence_edge_eV": {"r²SCAN": -1.81, "DD-PBE0": -3.76, "HISS": -3.57, "HSE06, relaxed": -2.75}, "formation_energy_eV": {"r²SCAN": 0.7, "HSE06": 0.63, "DD-PBE0": 0.19, "HISS": 0.38, "HSE06, relaxed": 0.59}, "of_which_the_images'_correction_in_r²SCAN_eV": 0.07}, {"charge": "−1", "searched_as": "a hydroxyl beside two trapped electrons", "starting_structures": "94, of which 24 gave electrons to the conduction band, 3 trapped their charge elsewhere in the film and 3 went to another place or bonding, but the structure given came from a search of the whole cell, whose runs are in that one's record", "hydrogen_is": "a hydroxyl", "hydrogen": [{"nearest_O_Å": 0.972, "next_O_Å": 2.21, "between_those_O_Å": 3.15, "nearest_O's_metals": "In at 2.15 Å (6 O), In at 2.36 Å (6 O), In at 2.47 Å (6 O)", "Bader_charge_e": 0.6}], "trapped_electrons": {"of_the_highest_filled_level": "Ga with 3 O has 19% (and gains 0.63 e), Ga with 3 O has 18% (and gains 0.59 e)", "closest_of_those_metals": "Ga–Ga at 2.46 Å, against 3.26 in the perfect film"}, "from_the_chosen_site_Å": 3.39, "film's_change": {"furthest_move": "O by 3.09 Å", "move_over_0.5_Å": "10 O, 1 Ga and 1 Zn", "bonds_broken": "1 In–O, 6 Ga–O and 3 Zn–O", "bonds_made": "6 In–O, 3 Ga–O and 1 Zn–O"}, "atoms_within_3.5_Å_xyz": "H 0.00 0.00 0.00; O 0.20 0.13 -0.94; O -0.79 -0.78 1.91; O 1.24 1.09 2.02; In 2.28 0.53 -1.32; O -1.99 2.02 -0.56; In -0.41 2.18 -1.93; Ga -0.40 0.96 2.92; Ga 0.39 -2.22 2.23; In -0.19 -1.42 -2.84; Ga -2.53 -1.32 1.61; O 2.18 2.46 -0.28; O 1.89 -1.74 -2.12; O 2.06 -1.48 2.38", "H's_wavenumbers_cm⁻¹": [3627, 796, 764], "trapped_electrons'_Kohn–Sham_level_eV": {"r²SCAN": -1.02, "HSE06": -1.76, "DD-PBE0": -2.74, "HISS": -2.44, "HSE06, relaxed": -1.8}, "formation_energy_eV": {"r²SCAN": 0.47, "HSE06": 0.26, "DD-PBE0": -0.19, "HISS": -0.1, "HSE06, relaxed": 0.23}, "of_which_the_images'_correction_in_r²SCAN_eV": 0.14}], "level_(+1/−1)_from_the_conduction_edge_eV": {"r²SCAN": 0.86, "HSE06": 0.68, "DD-PBE0": 0.25, "HISS": 0.4, "HSE06, relaxed": 0.63}, "that_level_with_each_form_at_−1_eV": {"searched as H⁻ on metal": {"r²SCAN": 0.98, "HSE06": 0.86, "DD-PBE0": 0.44, "HISS": 0.64, "HSE06, relaxed": 0.81}, "searched as a hydroxyl beside two trapped electrons": {"r²SCAN": 0.86, "HSE06": 0.68, "DD-PBE0": 0.25, "HISS": 0.4, "HSE06, relaxed": 0.63}}, "stable_charge_at_the_conduction_edge,_before_any_hop": {"r²SCAN": "+1", "HSE06": "+1", "DD-PBE0": "+1", "HISS": "+1", "HSE06, relaxed": "+1"}, "those_methods_agree_on_it": true, "notes": ["At charge +1, the film doesn't go back once the defect is undone, but in r²SCAN stays 0.14 eV over where it began.", "In the first form at −1, it settled outside the places or the bonding that were searched, and the values are for where it went.", "In the second form at −1, the film doesn't go back once the defect is undone, but in r²SCAN stays 1.29 eV over where it began."], "note_on_the_runs": "A run of rough relaxations has up to four, with the time of all and the steps of the longest.", "run_times": ["rough r²SCAN relaxations of a search, in our DFT code, 35 runs (171 to 172 atoms): 62 to 515 s each on 8 vCPUs (AMD EPYC).", "relaxations with a learned potential, and not DFT, 2 runs (172 atoms): 5 s each on one shared H100.", "r²SCAN relaxation and single point, in our DFT code, 6 runs (171 to 172 atoms): 228 to 319 s each on 8 vCPUs (AMD EPYC, Intel Xeon).", "single points in HSE06, DD-PBE0, HISS, with the search for lower states, in our DFT code, 3 runs (171 to 172 atoms): 43 to 55 s each on one H200.", "HSE06 relaxation and single point, in our DFT code, 3 runs (171 to 172 atoms): 23 to 31 s each on one H200.", "r²SCAN force constants by finite differences, in our DFT code, 3 runs (172 atoms): 246 to 1,013 s each on 8 vCPUs (AMD EPYC, Intel Xeon).", "the molecule H₂ in each method, in our DFT code (2 atoms): 43 s on one H200.", "rough r²SCAN relaxations of a search, in our DFT code, 26 runs (171 to 172 atoms): 183 to 3,056 s each on 4 vCPUs (AMD EPYC, Intel Xeon).", "single points in HSE06, DD-PBE0, HISS, with the search for lower states, in our DFT code (172 atoms): 50 s on one H100.", "HSE06 relaxation and single point, in our DFT code (172 atoms): 30 s on one H100.", "r²SCAN relaxation and single point, in our DFT code (171 atoms): 14 s on one H200.", "single points in r²SCAN, HSE06, DD-PBE0, HISS, with the search for lower states, in our DFT code (171 atoms): 134 s on one H200.", "single points in HSE06, with the search for lower states, in our DFT code (171 atoms): 43 s on one H200."]}